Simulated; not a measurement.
{"formula": "Cs2NiP2S6", "space_group": "P2_1/c", "property": "relaxed structure and formation energy", "method": {"name": "r²SCAN+rVV10", "program": "dft", "known_error": "On compounds with a large volume per atom in our tests, it missed measured formation enthalpies by 0.06 eV per atom and volumes by 1.7% on average. Its competing phases and elements may have used any of our builds. Put on one zero, their energies agreed within 0.13 meV per atom in nine of ten, but about one magnetic run in fifty ended in another state."}, "notes": ["A learned potential took the relaxation's first steps, and DFT finished it. No distortion of lower symmetry was looked for, except any that an order of spins or orbitals brings, so the crystal may be unstable against one.", "The hull is built from a list of measured and predicted phases of these elements, in the same method. Most of those were relaxed by a learned potential and then loosely by DFT, which in a few left the potential's cell as it was.", "In our tests the cohesive energies of 22 transition metals missed by 0.4 eV per atom on average, and a compound carries its elements' errors in proportion.", "A label such as S1 counts that element's sites, in the structure's order.", "Our list of phases has no other structure of this formula, so none was compared.", "Its gap is called direct or indirect in the zone of the magnetic cell, which is twice as large as the crystal's primitive cell and folds its bands.", "Without a U, the gap in r²SCAN+rVV10 of a compound with moments on an open d shell can be several times too narrow.", "r²SCAN+rVV10 can choose the wrong magnetic order, or give one to a crystal that really has none."], "values": {"formation_energy_eV_per_atom": -0.867, "energy_above_hull_meV_per_atom": 0, "cohesive_energy_eV_per_atom": 3.78, "band_gap_eV": 1.56, "gap_is_direct": false, "least_direct_gap_eV": 1.58, "density_g_per_cm3": 3.38, "volume_Å3_per_atom": 25.84, "magnetic_order": "antiferromagnetic", "kind_of_order_is_decided_in_this_method": true, "net_moment_μB_per_formula_unit": 0.0, "dimensions_of_bonding": 3, "is_polar": false, "nearest_neighbours_Å": {"P–S": 2.01, "Ni–S": 2.46, "Cs–S": 3.56}, "neighbours": {"Cs": "12 S at 3.56 to 4.08 Å and 3 P (1 at 3.82, 1 at 4.10 and 1 at 4.12 Å) [2 more P at 4.89 to 4.91 Å]", "Ni": "6 S (2 at 2.46, 2 at 2.47 and 2 at 2.57 Å) [NiS₆ octahedron, angles 83 to 97°]", "P": "3 S (1 at 2.01, 1 at 2.02 and 1 at 2.03 Å), 1 P at 2.20 Å and 1 Cs at 3.82 Å", "S1": "1 P at 2.02 Å, 1 Ni at 2.46 Å (P–S–Ni 77°) and 4 Cs at 3.63 to 3.86 Å", "S2": "1 P at 2.03 Å, 1 Ni at 2.47 Å (P–S–Ni 77°) and 4 Cs at 3.62 to 3.87 Å", "S3": "1 P at 2.01 Å, 1 Ni at 2.57 Å (P–S–Ni 97°) and 4 Cs at 3.56 to 4.08 Å"}, "shortest_distances_of_other_pairs_Å": {"Ni–P": 2.82}, "lowest_mixture_of_other_formulas": [{"formula": "Cs4NiP2S8", "space_group": "P-1", "share_of_atoms": 0.511, "formation_energy_eV_per_atom": -1.035, "structure_is_by_analogy": true}, {"formula": "Cs2P2S6", "space_group": "Immm", "share_of_atoms": 0.227, "formation_energy_eV_per_atom": -0.851, "structure_is_from": "the Materials Project"}, {"formula": "NiPS3", "space_group": "C2/m", "share_of_atoms": 0.227, "formation_energy_eV_per_atom": -0.428, "structure_is_from": "the Materials Project"}, {"formula": "NiP2", "space_group": "Pnnm", "share_of_atoms": 0.034, "formation_energy_eV_per_atom": -0.453, "structure_is_by_analogy": true}], "energy_above_that_mixture_meV_per_atom": -32}, "measured": ["Measured at an unlisted temperature: a = 5.957 Å, b = 12.696 Å, c = 9.419 Å and β = 125.54° (Dong et al., Journal of the Korean Chemical Society 45, 242, 2001; COD 1525920). The relaxed volume is 1.9% smaller. In the measured cell, the relaxed fractional coordinates put every atom within 0.04 Å of its measured place.", "Measured: volume 26.35 Å³/atom (diffraction)."], "structure": {"cell": {"a": 5.913, "b": 12.642, "c": 9.361, "beta": 125.67}, "sites": [["Cs", "4e", 0.2935, 0.1722, 0.5298], ["Ni", "2a", 0, 0, 0], ["P", "4e", 0.3306, 0.539, 0.3783], ["S", "4e", 0.0196, 0.0689, 0.7619], ["S", "4e", 0.2068, 0.658, 0.4628], ["S", "4e", 0.4827, 0.0757, 0.2386]], "relaxed_in": "r²SCAN+rVV10", "before_relaxation": {"source": "a measured one from the Crystallography Open Database", "space_group": "P2_1/c", "cell": {"a": 5.957, "b": 12.696, "c": 9.419, "beta": 125.54}, "sites": [["Cs", "4e", 0.2946, 0.1718, 0.5297], ["Ni", "2a", 0, 0, 0], ["P", "4e", 0.333, 0.5386, 0.3784], ["S", "4e", 0.0256, 0.0686, 0.765], ["S", "4e", 0.2089, 0.6569, 0.4625], ["S", "4e", 0.4888, 0.0769, 0.2393]]}}, "notes_on_the_results": {"notes": ["Through its 6 S, Ni shares edges with 2 P, and corners with 2 P. Through its 3 S, P shares an edge with 1 Ni, and a corner with 1 Ni. That count leaves out Cs.", "The formation energy is relative to bcc Cs, ferromagnetic fcc Ni, black P (measured enthalpies usually start from red P or else from white P, which lies higher) and orthorhombic S₈.", "The relaxed crystal is itself among the listed phases, one from the Materials Project, and the Materials Project or the COD lists a sample in its space group."]}, "run_times": {"relaxation_and_ground_state": ["The learned potential PET-OMat, first guess at the structure, which DFT may not use (22 atoms): 9 s on 4 vCPUs (AMD EPYC).", "r²SCAN+rVV10 single point, 14 runs (spin-polarised): from 9 s (22 atoms, 24 k-points, light settings) to 44 s (44 atoms, 40 k-points) on 16 vCPUs, summing to 4.2 min.", "r²SCAN+rVV10 single point (22 atoms, 16 k-points, light settings): 15 s on 4 vCPUs (AMD EPYC).", "r²SCAN+rVV10 relaxation (22 atoms, 18 k-points, spin-polarised, 7 steps): 28 s on 16 vCPUs (AMD EPYC).", "r²SCAN+rVV10 single point with band energies, 3 runs (44 atoms, 40 k-points, spin-polarised): from 47 s (bands at 10 k-points) to 2.0 min (bands at 56 k-points) on 16 vCPUs (AMD EPYC), summing to 4.1 min.", "Together these used 2.4 vCPU-hours."]}}